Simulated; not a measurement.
{"formula": "HoAu", "space_group": "Pm-3m", "property": "Bader charges", "method": {"name": "r²SCAN, with Bader's analysis of the density", "program": "our DFT code", "known_error": "In our tests on ten compounds of lanthanides with 4f in the core, our DFT code's charge on the lanthanide was 0.03 to 0.08 e higher than VASP's, and no other element's differed by more."}, "notes": ["A Bader charge is not an oxidation state: in a salt it's usually smaller, and in an alloy it also counts how the atoms share the space.", "Our own script averages the atoms' charges, and gives any maximum of the density on a bond between two like atoms of a non-metal or metalloid to those atoms.", "Electrons between the atoms, as in an electride, count as an atom's unless the density has a maximum there.", "The values leave out spin–orbit coupling.", "The remaining notes are on the crystal's structure and ground state.", "A real form can lie above another if it is made at high pressure or temperature. DFT can also misrank two forms, as r²SCAN puts rutile above anatase, and hcp Co above bcc.", "Ho is calculated as trivalent, with its 4f electrons held in the core, so their moment and levels are left out. Its PAW file is pslibrary's, regenerated with an added f projector that was set by agreement with VASP.", "The ground state's values with spin–orbit coupling are our DFT code's without it, plus the changes that VASP finds in r²SCAN, since our DFT code can't add it with our PAW files that hold 4f electrons in the core."], "structure": {"cell": {"a": 3.553}, "sites": [["Ho", "1a", 0, 0, 0], ["Au", "1b", 0.5, 0.5, 0.5]], "relaxed_in": "r²SCAN", "starting_structure": "a measured one from the Crystallography Open Database"}, "values": {"mean_charges_e": {"Ho": 1.64, "Au": -1.64}, "mean_basin_volumes_Å3": {"Ho": 16.2, "Au": 28.6}}, "ground_state": {"method": "r²SCAN", "program": "our DFT code", "energy_above_hull_meV_per_atom": 36, "magnetic_order_without_4f_moments": "none"}, "notes_on_the_results": {"notes": ["The remaining notes are on the crystal's structure and ground state.", "The crystal lies 36 meV per atom above another structure of this formula, one from the Materials Project in space group Cmcm."]}, "run_times": {"this_property": ["Our DFT code, r²SCAN single point with Bader charges (2 atoms, 4,394 k-points): 7 s on 4 vCPUs (AMD EPYC)."]}}